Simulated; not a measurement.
{"formula": "CaCuO2", "space_group": "Cmmm", "property": "electronic permittivity and Born charges", "method": {"name": "HSE06 perturbation theory, with the ions held, on the structure from r²SCAN, in its magnetic order", "program": "dft", "known_error": "In our tests of HSE06 on 15 magnetic insulators, beside four in which it gave no value or didn't finish, the electronic permittivity was typically 6% from the measured one, and no crystal's mean error was much over 10%, except in two compounds of Eu, whose values were 20 and 51% too high."}, "notes": ["The indices and the reflectance, at normal incidence, hold well below the gap and above the vibrations, and the polarisability is by Clausius and Mossotti's relation. A single permittivity is a mean over directions, and the single index and the reflectance follow from the mean electronic permittivity. The principal indices are listed lowest first, and the birefringence is their spread.", "Tensors have x along a and y in the plane of a and b, and a Born tensor is that of the atom at its site's listed position, with a row for each direction of the field. An element's sites are numbered in the structure's order.", "The structure's stability wasn't tested in HSE06.", "The remaining notes are on the crystal's structure and ground state.", "The crystal's relaxation began in space group P2_12_12 with 16 atoms in the primitive cell, and ended within 0.03 Å of the higher symmetry of space group Cmmm.", "A real form can lie above another if it is made at high pressure or temperature. DFT can also misrank two forms, as r²SCAN puts rutile above anatase, and hcp Co above bcc.", "r²SCAN can choose the wrong magnetic order, or give one to a crystal that really has none."], "caution": "Some of these results are doubtful; see the notes after them.", "structure": {"cell": {"a": 5.408, "b": 11.029, "c": 3.143}, "sites": [["Ca", "4i", 0, 0.1357, 0], ["Cu", "4j", 0, 0.3775, 0.5], ["O", "4f", 0.25, 0.25, 0.5], ["O", "4h", 0.2461, 0, 0.5]], "relaxed_in": "r²SCAN", "starting_structure": "a calculated one from the Materials Project"}, "values": {"electronic_permittivity": 4.62, "refractive_index": 2.15, "principal_refractive_indices": [1.913, 2.226, 2.291], "birefringence": 0.378, "reflectance_below_the_gap": 0.133, "electronic_polarisability_Å3_per_formula_unit": 6.12, "electronic_permittivity_tensor": [[4.96, 0, 0], [0, 5.25, 0], [0, 0, 3.66]], "born_charges_e": [{"site": "Ca", "mean": 2.54, "tensor": [[2.62, 0, 0], [0, 2.35, 0], [0, 0, 2.67]]}, {"site": "Cu", "mean": 1.75, "tensor": [[2.15, 0, 0], [0, 2.52, 0], [0, 0, 0.57]]}, {"site": "O1", "mean": -2.16, "tensor": [[-2.51, 0.77, 0], [0.34, -2.28, 0], [0, 0, -1.68]]}, {"site": "O2", "mean": -2.13, "tensor": [[-2.25, 0, 0], [0, -2.58, 0], [0, 0, -1.57]]}]}, "ground_state": {"method": "r²SCAN", "program": "dft", "energy_above_hull_meV_per_atom": 57, "magnetic_order": "antiferromagnetic"}, "notes_on_the_results": {"notes": ["Where the gap without exact exchange is narrow or closed, as it is here, HSE06's electronic permittivity can be far off.", "The remaining notes are on the crystal's structure and ground state.", "Another structure of this formula, one from the Materials Project in space group P4/mmm, lies 49 meV per atom below the crystal.", "Without a U, the gap in r²SCAN of a compound with moments on an open d shell can be several times too narrow."]}, "run_times": {"this_property": ["HSE06 single point (16 atoms, 48 k-points, spin-polarised): 86 s on 16 vCPUs (AMD EPYC).", "HSE06 DFPT permittivity and Born charges with their ground state (16 atoms, 48 k-points, spin-polarised): 16 min on 16 vCPUs (AMD EPYC).", "Together these used 4.8 vCPU-hours."]}}